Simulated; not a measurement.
{"formula": "K2LiAlP2", "space_group": "Ibam", "property": "point defect", "of": {"defect": "Li on Al's site"}, "method": {"name": "HSE06 supercell at one k-point, with the atoms held where r²SCAN left them after a search in PBEsol, and corrected for its size", "program": "VASP 6.6.1, with our DFT code for the band gap and the permittivities, and pydefect 0.10.1 for the correction", "known_error": "This sort of defect wasn't checked systematically, but donors' levels deeper than 0.1 eV were 0.3 eV from measured ones on average, and anion vacancies' 0.5 eV; it binds localised holes less deeply than our study in r²SCAN, by up to 2 eV in the widest gaps."}, "notes": ["Charges from +2 to −2 were calculated, in a supercell of 60 atoms whose images lie 12.1 Å apart. There, at one mean-value k-point, away from Γ, VASP relaxed 14 defect structures with PBEsol, and then, with r²SCAN, the best at each charge that the defect held. A relaxation stops, often at its first step in the second functional, once it is predicted to gain under 4 meV more in the first or 8 meV in the second, and that gain is counted. One that runs out of steps may have up to 50 meV left. The size correction (after Kumagai and Oba) uses a static permittivity of 8.3 to 11.1 by axis.", "Only the nearest neighbours are listed, so longer bonds may be left out.", "The remaining notes are on the crystal's structure and ground state.", "The gap in r²SCAN is typically 20 to 30% too narrow, by our tests."], "caution": "Some of these results are doubtful; see the notes after them.", "structure": {"cell": {"a": 6.145, "b": 14.741, "c": 6.092}, "sites": [["K", "8j", 0.2265, 0.1741, 0], ["Li", "4a", 0, 0, 0.25], ["Al", "4b", 0.5, 0, 0.25], ["P", "8j", 0.2207, 0.4114, 0]], "relaxed_in": "r²SCAN", "starting_structure": "a calculated one from the Materials Project"}, "values": {"host_band_gap_eV": 2.64, "stable_charges": [0, -1, -2], "further_charges_may_be_stable": true, "transition_levels": [{"charges": "0/-1", "above_valence_band_eV": null, "below_conduction_band_eV": null}, {"charges": "-1/-2", "above_valence_band_eV": 0.78, "below_conduction_band_eV": 1.86}]}, "ground_state": {"method": "r²SCAN", "program": "our DFT code", "energy_above_hull_meV_per_atom": 0, "magnetic_order": "none"}, "notes_on_the_results": {"notes": ["VASP then ran HSE06 on three of the defect's structures and on the perfect cell, with the atoms held. Those are the states that were stable in r²SCAN or might become so, and the hybrid hasn't tested any other charge. The valence-band top is the perfect cell's highest level, moved by r²SCAN's step from its k-point to the true top, and the gap of 2.6 eV is HSE06's by our DFT code.", "As the Fermi level rises through the gap, the defect's charge goes from 0 to −1, then −2. (0/−1) isn't settled: at a charge of 0, a further hole may well be held like the one before it, but this method can't show by how much. (−1/−2) lies 0.78 eV above the valence-band top and 1.86 eV below the conduction-band bottom. It isn't known whether the defect can turn positive.", "Counting from the valence-band top, the study from r²SCAN's energies, in the same gap, has (0/−1) not settled; (−1/−2) at 1.02 eV. That study's energy at a charge of −1 isn't plain r²SCAN's, whose self-interaction tends to spread a carrier. The trapped hole's energy is taken from its orbital, as calculated in the same structure without that carrier.", "At a charge of −2, it has 4 P at 2.58 Å, 2 Li at 2.99 Å and 2 Al at 2.98 Å, where Al had 4 P at 2.42 Å, 2 Al at 3.05 Å and 2 Li at 3.07 Å. At a charge of −1, with one unpaired electron and 59% of the atoms' spin on two P, it has 4 P at 2.53 to 2.61 Å, 2 Al at 2.95 to 3.03 Å and 2 Li at 2.97 to 3.05 Å, where Al had 4 P at 2.42 Å, 2 Al at 3.05 Å and 2 Li at 3.07 Å.", "With self-interaction taken out, the study in r²SCAN traps a hole 1.02 eV from the valence-band top, at a charge of −1. Methods can differ by half an eV or more on such a carrier, even on one structure.", "HSE06 often makes so wide a gap too narrow, by a few tenths of an eV or, in the widest, by over 2 eV, so levels may lie further from one edge or both than is given, and one just inside the true gap may be missed."]}, "run_times": {"this_property": ["Our DFT code, r²SCAN single point (12 atoms, 32 k-points): 4 s on 4 vCPUs (AMD EPYC).", "Our DFT code, HSE06 single point with band energies (12 atoms, 32 k-points, bands at 8 k-points): 2.7 min on 16 vCPUs (Intel Xeon).", "Our DFT code, r²SCAN single point with band energies (12 atoms, 64 k-points, bands at 4 k-points): 10 s on 4 vCPUs (Intel Xeon).", "Our DFT code, r²SCAN DFPT Γ-point phonons, permittivity and Born charges with their ground state (12 atoms, 64 k-points, further k-points of its own for the field's response): 33 s on 4 vCPUs (AMD EPYC).", "pydefect, finite-size charge corrections, 21 runs: 2 to 3 s each on 4 vCPUs (AMD EPYC), summing to 55 s.", "Its runs, timed or not, include those on the perfect crystal, and the semilocal search for the defect's structures."]}}